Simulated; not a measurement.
{"formula": "Rb2Te", "space_group": "Fm-3m", "property": "large polarons", "method": {"name": "r²SCAN+rVV10, by Fröhlich's model and Feynman's solution of it, from the band masses, the Born charges and the vibrations at Γ, with the response to a field in r²SCAN", "program": "dft", "known_error": "In our tests on six simple semiconductors and halides, the electrons' coupling lay within 20% of the value that follows from measurements in five (listed by Devreese, arXiv:cond-mat/0004497) and was half of it in CuCl (whose measured phonon we took from memory), and holes, edges of d or f bands and compounds of Pb, Bi or Po weren't tested."}, "notes": ["Spin–orbit coupling is left out. Where an edge is made of the levels of Te, other than s levels, it can change that carrier's mass severalfold, and the other values change with the mass.", "Masses are in electron masses, at the polar phonons' energy from each band edge, and α is the Fröhlich coupling. The model leaves out short-range forces, which can trap a carrier whatever its α.", "The remaining notes are on the crystal's structure and ground state.", "A real form can lie above another if it is made at high pressure or temperature. DFT can also misrank two forms, as r²SCAN puts rutile above anatase, and hcp Co above bcc.", "The gap in r²SCAN+rVV10 is typically 20 to 30% too narrow, by our tests.", "With spin–orbit coupling a gap in r²SCAN+rVV10 is usually too narrow, so it needn't be nearer the real one than the gap without."], "caution": "The crystal's structure or ground state is in some doubt; see the notes after the results.", "values": {"electron_frohlich_coupling": 2.14, "electron_polaron_binding_meV": 31, "electron_polaron_mass_m_e": 0.47, "hole_frohlich_coupling": 8.53, "hole_polaron_binding_meV": null, "hole_polaron_mass_m_e": null, "mean_longitudinal_polar_phonon_meV": 14}, "structure": {"cell": {"a": 8.476}, "sites": [["Rb", "8c", 0.25, 0.25, 0.25], ["Te", "4a", 0, 0, 0]], "relaxed_in": "r²SCAN+rVV10", "starting_structure": "a calculated one from the Materials Project"}, "ground_state": {"method": "r²SCAN+rVV10", "program": "dft", "energy_above_hull_meV_per_atom": 8, "magnetic_order": "none"}, "notes_on_the_results": {"notes": ["ε∞ is 3.21 and ε₀ is 5.33, and 1/ε∞ − 1/ε₀, as a mean over directions, is 0.123. The longitudinal polar modes that screen most lie at about 14 meV.", "Electrons, at Γ: the conductivity mass is 0.31, and α uses ⟨√m⟩² = 0.31. Summed over the polar modes, α is 2.14, and with a mean phonon of 14 meV the length √(ħ/2mω) is 29.6 Å. The polaron is bound by 30.9 meV, and its mass is 0.47.", "Holes, at X: the conductivity mass is 6.8, and α uses ⟨√m⟩² = 4.9, over 2 bands. Summed over the polar modes, α is 8.53, and with a mean phonon of 14 meV the length √(ħ/2mω) is 7.4 Å. The polaron is bound by 149 meV, and its mass is 460. With the band's anisotropy, the coupling adds to the polaron's mass, to first order, as α = 10.93 would in a round band. The bands' mixing, which is left out, would make the polaron heavier. By direction and band, the masses run from about 1.0 to 45 or more, so one mass stands for them only roughly. The polaron's binding and mass count as no value, since so strongly coupled a carrier may well trap itself and hop, which a large polaron's model doesn't describe.", "Each band within 0.12 eV of an edge is calculated out to 0.4 Å⁻¹ from it, and interpolated smoothly between the calculated directions. The conductivity mass is from the carriers' mean squared speed in those bands, by Boltzmann's weights. Their kT is set to two fifths of the phonons' energy, so that a parabolic band's current would be carried at that energy.", "For the coupling and the range of masses, a band is taken as a parabola in each direction, which understates α and the polaron's mass where it flattens further out. Where it doesn't reach the phonons' energy, the parabola is fitted where it comes nearest to that, and is rough. In the coupling, a split-off band counts by its Boltzmann factor at 300 K, or is left out if it's over 0.04 eV away and flat in some direction. A polaron's mass is the conductivity mass times the factor that Feynman's whole solution gives for the ellipsoid that best fits its band.", "The remaining notes are on the crystal's structure and ground state.", "The crystal lies 8 meV per atom above another structure of this formula, one from the Materials Project in space group Pnma."]}, "run_times": {"this_property": ["r²SCAN+rVV10 finite-difference Γ-point phonons with their ground state (3 atoms, 5×5×5 k-mesh): 16 s on 4 vCPUs (AMD EPYC).", "r²SCAN DFPT permittivity and Born charges with their ground state (3 atoms, 5×5×5 k-mesh, further k-points of its own for the field's response): 11 s on 4 vCPUs (AMD EPYC).", "r²SCAN+rVV10 single point with band energies, 2 runs (3 atoms, 4×4×4 k-mesh): 6 s (bands at 49 k-points) and 6 s (bands at 56 k-points) on 4 vCPUs (AMD EPYC).", "Together these used 2.6 vCPU-minutes."]}}